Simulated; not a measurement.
{"formula": "Sr3Fe3N5", "space_group": "P-1", "property": "Bader charges", "method": {"name": "r²SCAN, with Bader's analysis of the density", "program": "our DFT code", "known_error": "In our tests on over 100 crystals, our DFT code's and VASP's mean charges of an element differed by 0.01 e in the median, and by about 0.3 e at most, in perchlorates, where our DFT code's match a calculation with all the electrons."}, "notes": ["Sites are numbered by element in the order of the structure's list, and are given only where an element's atoms differ by 0.05 e or more.", "A Bader charge is not an oxidation state: in a salt it's usually smaller, and in an alloy it also counts how the atoms share the space.", "Our own script averages the atoms' charges, and gives any maximum of the density on a bond between two like atoms of a non-metal or metalloid to those atoms.", "The remaining notes are on the crystal's structure and ground state.", "r²SCAN can choose the wrong magnetic order, or give one to a crystal that really has none."], "caution": "The crystal's structure or ground state is in some doubt; see the notes after the results.", "structure": {"cell": {"a": 5.724, "b": 7.235, "c": 8.735, "alpha": 108.83, "beta": 104.74, "gamma": 94.99}, "sites": [["Sr", "2i", 0.1593, 0.179, 0.2074], ["Sr", "2i", 0.1667, 0.3665, 0.8774], ["Sr", "2i", 0.3041, 0.9153, 0.6092], ["Fe", "2i", 0.1887, 0.4586, 0.575], ["Fe", "2i", 0.4077, 0.6237, 0.2972], ["Fe", "2i", 0.411, 0.8269, 0.9779], ["N", "2i", 0.1273, 0.5598, 0.3819], ["N", "2i", 0.2584, 0.0301, 0.9119], ["N", "2i", 0.3042, 0.2124, 0.521], ["N", "2i", 0.2997, 0.7251, 0.1246], ["N", "2i", 0.4342, 0.6136, 0.7778]], "relaxed_in": "r²SCAN", "starting_structure": "a calculated one from the Materials Project"}, "values": {"mean_charges_e": {"Sr": 1.46, "Fe": 1.22, "N": -1.61}, "charges_of_unlike_sites_e": {"N1": -1.6, "N2": -1.65, "N3": -1.63, "N4": -1.6, "N5": -1.56}, "mean_basin_volumes_Å3": {"Sr": 17.5, "Fe": 10.1, "N": 15.9}}, "ground_state": {"method": "r²SCAN", "program": "our DFT code", "energy_above_hull_meV_per_atom": 0, "magnetic_order": "antiferromagnetic"}, "notes_on_the_results": {"notes": ["The remaining notes are on the crystal's structure and ground state.", "Without a U, the gap in r²SCAN of a compound with moments on an open d shell can be several times too narrow."]}, "run_times": {"this_property": ["Our DFT code, r²SCAN single point with Bader charges (22 atoms, 140 k-points, spin-polarised): 81 s on 16 vCPUs (AMD EPYC)."]}}